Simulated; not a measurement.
{"formula": "VOCl", "space_group": "Pmmn", "property": "surface energy and band edges", "of": {"face": "(0 0 1)", "termination": "Cl, with V at 1.70 Å beneath it as cut"}, "method": {"name": "r²SCAN+U+rVV10 (U = 1 eV on V) on a slab, with HSE06 for the band edges that are marked so", "program": "dft", "known_error": "Magnets with a gap are untested, and on ten faces of other crystals ionisation energies were on average 0.8 eV too low in r²SCAN and 0.4 eV off in HSE06, and up to 1.7 and 1.1 too low. No slab in those tests had a U."}, "notes": ["The slab was started in the crystal's magnetic order, and no other was tried at the face.", "Layers, chains or molecules can stay where the learned potential left them, with forces under the limit, so the outer atoms' moves are unsure.", "The moments are sizes, for each element's outermost atoms, however deep those lie. Each is within a sphere whose radius is about 0.4 of its atom's shortest bond, so a change in that bond at the face changes the value by that alone.", "The cut breaks no bond between nearest neighbours.", "In the slab's middle, the orbitals that have a U started from the crystal's own filling. Near its faces they went on from a thinner slab's, which had started from that too. The free atoms were slightly shaken. The outer ions' other fillings weren't searched, and one may lie lower.", "The slab is bare and stoichiometric. A learned potential (PET-OMat) chose its cut and starting positions, from which r²SCAN+U+rVV10 relaxed it, with its middle held. A reconstruction may have been missed.", "The remaining notes are on the crystal's structure and ground state.", "In our tests on oxides, the gap in r²SCAN with a U missed measured ones by 0.5 eV on average, and was about as often too wide as too narrow.", "r²SCAN+U+rVV10 can choose the wrong magnetic order, or give one to a crystal that really has none."], "caution": "Some of these results are doubtful; see the notes after them.", "structure": {"origin_choice": 2, "cell": {"a": 3.31, "b": 3.753, "c": 7.917}, "sites": [["V", "2a", 0.25, 0.25, 0.1166], ["O", "2b", 0.25, 0.75, 0.0457], ["Cl", "2b", 0.25, 0.75, 0.6687]], "relaxed_in": "r²SCAN+U+rVV10 (U = 1 eV on V)", "starting_structure": "a measured one from the Crystallography Open Database", "slab": {"atoms": 36, "thickness_A": 23.8, "surface_cell": {"a": 4.99, "b": 5.02, "gamma": 97.2}}}, "values": {"surface_energy_J_per_m2": 0.12, "cleavage_energy_meV_per_A2": 15.4, "ionisation_energy_eV": 6.65, "electron_affinity_eV": 5.08, "ionisation_energy_hse06_eV": 7.45, "electron_affinity_hse06_eV": 4.42, "gap_at_face_eV": 1.56, "tensile_surface_stress_averaged_over_directions_N_per_m": 0.1, "outer_atoms_move_out_from_slab_middle_A": {"Cl": 0.01}, "moment_within_spheres_of_topmost_atoms_μB": {"V": 1.51}, "their_moment_within_spheres_in_the_crystal_μB": {"V": 1.51}}, "ground_state": {"method": "r²SCAN+U+rVV10", "program": "dft", "energy_above_hull_meV_per_atom": 0, "magnetic_order": "antiferromagnetic"}, "notes_on_the_results": {"notes": ["In HSE06 the crystal and the slab may have their open shells in different states, so its band edges are less sure.", "The remaining notes are on the crystal's structure and ground state.", "In its magnetic order, a distortion strains the crystal by up to 0.3%, which is averaged out in the structure that is given."]}, "run_times": {"this_property": ["The learned potential PET-OMat, first guess at the structure, which DFT may not use (12 atoms): 10 s on 4 vCPUs (AMD EPYC).", "The learned potential PET-OMat, screening and relaxations of candidate slabs (at most 96 atoms, 13 faces): 3.5 min on 16 vCPUs (AMD EPYC).", "r²SCAN+U+rVV10 relaxation in a fixed cell, 3 runs (spin-polarised): from 22 s (12 atoms, 80 k-points, 5 steps) to 83 s (36 atoms, 16 k-points, cell with vacuum, 7 steps) on 16 vCPUs (AMD EPYC), summing to 2.5 min.", "r²SCAN+U+rVV10 single point, 4 runs (spin-polarised): from 7 s (12 atoms, 80 k-points) to 34 s (36 atoms, 20 k-points, cell with vacuum) on 16 vCPUs (AMD EPYC), summing to 68 s.", "r²SCAN+U+rVV10 single point with band energies (36 atoms, 20 k-points, bands at 38 k-points, spin-polarised, cell with vacuum): 92 s on 16 vCPUs (AMD EPYC).", "r²SCAN+U+rVV10 single point with band energies (12 atoms, 40 k-points, bands at 1 k-point, spin-polarised): 13 s on 4 vCPUs (AMD EPYC).", "HSE06 single point with band energies (12 atoms, 40 k-points, bands at 5 k-points, spin-polarised): 26 s on 16 vCPUs (AMD EPYC).", "HSE06 single point (24 atoms, 9 k-points, spin-polarised, cell with vacuum): 14 min on 16 vCPUs (AMD EPYC).", "Together these used 6.1 vCPU-hours."]}}